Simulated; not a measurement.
{"formula": "NaYCu2Sb2", "space_group": "P-3m1", "property": "orbital make-up of the electronic states", "method": {"name": "r²SCAN, with Löwdin's projections of the states", "program": "our DFT code", "known_error": "In our tests on 61 crystals, our DFT code and VASP agreed within 0.05 eV on a centre and 1 point on a share nine times in ten, but another choice of orbitals often changes a share by 10 to 60% of itself, and typically moves a centre by 0.1 eV, or by 0.3 for an early metal's d and 0.7 for a metal's p."}, "notes": ["Our DFT code projects the states on free atoms' orbitals, made orthogonal by Löwdin's method, and our own script averages over energy, so counts and shares are approximate.", "A shell's centre is the mean energy of the middle 80% of its filled states, over all its element's atoms, and its marks are the means around their 10% and 90% points. Its count includes its share of the bonds, so a formally empty shell has one too.", "Energies are from the Fermi level, and states are counted down to −12 eV, or −17 for Y 4d, Sb 5s and Sb 5p. A shell may have gaps between its marks, so its centre is a mean and needn't be a level. Weight in a distant band can pull a mark far out, and the centre too.", "Densities of states are of both spins, and are converged to about 5%, except beside narrow peaks and in dips. Those at the Fermi level are averaged over about 0.1 eV, so beside a steep edge they take in its tail.", "The rest of the states lies in shells that aren't named, such as most elements' outer s, or in no orbital, as between the atoms. Most metals' empty p shells aren't projected on, so their neighbours' counts and shares take in part of that weight.", "The d shell of Y is wide enough to take in part of the neighbours' states, so its weight in the filled states and at the Fermi level can be too high.", "These states are calculated without spin–orbit coupling, which would split Sb 5p."], "values": {"filled_shells": {"Y 4d": {"electrons_per_atom": 2.1, "centre_eV": -2.92, "lower_mark_eV": null, "upper_mark_eV": -0.9}, "Cu 3d": {"electrons_per_atom": 9.8, "centre_eV": -3.27, "lower_mark_eV": -4.1, "upper_mark_eV": -2.3}, "Sb 5s": {"electrons_per_atom": 1.6, "centre_eV": -9.89, "lower_mark_eV": -10.5, "upper_mark_eV": -6.4}, "Sb 5p": {"electrons_per_atom": 4.2, "centre_eV": -2.93, "lower_mark_eV": -5.1, "upper_mark_eV": -1.0}}, "states_at_the_fermi_level_per_eV_per_atom": 0.14, "mean_states_per_eV_per_atom_in_ranges_from_the_fermi_level": {"−1.5 to 0 eV": 0.39, "−0.3 to 0 eV": 0.095, "0 to 0.3 eV": 0.2, "0 to 1.5 eV": 0.24}, "shares_at_the_fermi_level_percent": {"Y 4d": 46, "Sb 5p": 31, "Cu 3d": 9, "Sb 5s": 2, "the rest": 13}, "states_at_the_fermi_level_per_eV_per_atom_of_its_element": {"Y 4d": 0.38, "Cu 3d": 0.038, "Sb 5s": 0.007, "Sb 5p": 0.13}}, "structure": {"cell": {"a": 4.391, "c": 8.289}, "sites": [["Na", "1a", 0, 0, 0], ["Y", "1b", 0, 0, 0.5], ["Cu", "2d", "1/3", "2/3", 0.2819], ["Sb", "2d", "1/3", "2/3", 0.7375]], "relaxed_in": "r²SCAN", "starting_structure": "a calculated one from the Open Quantum Materials Database"}, "ground_state": {"method": "r²SCAN", "program": "our DFT code", "energy_above_hull_meV_per_atom": 1, "magnetic_order": "none"}, "notes_on_the_results": {"notes": ["Part of Y 4d lies far down, among the s bands, which pull its lower mark down to −7.8 eV, so that isn't given as a value.", "Within 1.5 eV of the Fermi level the density of states, per eV and atom and averaged over about 0.1 eV, is highest (0.99) at −1.15 eV. Within 1.5 eV of the Fermi level it is lowest (0.064) at −0.35 eV."]}, "run_times": {"this_property": ["Our DFT code, r²SCAN single point with density of states (6 atoms, 405 k-points, 2,312-point k-mesh for the density of states): 25 s on 16 vCPUs (Intel Xeon)."]}}